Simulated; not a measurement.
{"property": "binding energies and charge levels of a defect pair", "host": "litharge-type SnO", "formula": "SnO", "space_group": "P4/nmm", "defect": "K on a site of Sn next to a vacancy of Sn", "symbol": "K_Sn–v_Sn", "method": "The defects' values and the gaps are calculated by DFT, and not measured. The main ones are the hybrid HSE06's, with r²SCAN's beside them where those were obtained. The program is the DFT code, a plane-wave PAW code, at 420 eV, with one mean-value k-point in each supercell. In every functional the cell is held at r²SCAN's lattice, and the host's sites and the distances between them are r²SCAN's. At each charge r²SCAN relaxed many starts in the small cell (sites, bonds made or broken, spins and random moves), and the best of those in the main cell. HSE06 then relaxed the best few at the charges that might be stable, with further starts where a carrier might settle on one atom. Charged cells have Kumagai and Oba's correction (Phys. Rev. B 89, 195205), by our own code, with the static permittivity. Band edges are the perfect crystal's in the same functional, a hybrid's from a coarse mesh plus r²SCAN's change to a fine one, and they aren't shifted to the measured gap. As a check of the size, r²SCAN's lowest structures were relaxed again in the large cell. There is no spin–orbit coupling, dispersion term or vibrational energy. Each run's spin is collinear and fixed. Open shells with no net spin were tried only on dangling bonds in a covalent crystal, or where some moments had turned over by themselves. Holes on separate anions were mostly tried only with parallel spins, so their net spin is undecided.", "known_error": "Against 60 measured levels of pairs, most of them in Si and none a deep one in an oxide, this method's HSE06 missed by 0.09 eV on average and by at most 0.42, so close levels or spins may be in the wrong order, and 14 of the 60 came out metastable or at or beyond a band's edge. Against 18 measured binding energies HSE06 missed by 0.21 eV on average and by at most 0.74, nearly always binding too strongly. Other functionals' values weren't checked against measurements. Levels in wide-gap oxides and nitrides are probably less sure, since they move with the share of exact exchange. The large cell moved about 95% of r²SCAN's levels and bindings by 0.09 eV or less, though it tends to move a layered host's further. Searching 61 defects again, with three times the random moves, found a lower state in HSE06 for 5 of them, by 0.2 to 0.5 eV, and at 7 of 183 stable charges.", "definitions": "The two parts are nearest neighbours of their kinds of site, and an interstitial lies beside its partner or on an atom beside it. A binding energy is the separate parts' energy less the pair's, so it's positive where they attract. At a fixed charge the parts share it in the cheapest way that their counted states allow, which may leave a hole (h⁺) or an electron (e⁻) to the crystal. At a given Fermi level each has its own stable charge, and electrons come and go at that level. A neutral defect is the lowest of its neutral state and its charged ones with their carriers given to the crystal, at the band's edge or self-trapped. Each charge has the lowest sites, shape and spin that were found for it, so a level may join states on unlike sites. Levels are thermodynamic. Stable charges, structures and unlabelled values are HSE06's. A level at or just beyond an edge is of a localised state, and may lie inside the real gap, above all where HSE06's is too narrow. Another functional's values are for the same charges, from its own valence band, and may lie outside its own gap. They're left out where no such state was obtained in it, or its lowest isn't counted. A state isn't counted if a carrier has over 30% of its weight spread on the far half of the atoms, so shallow, hydrogen-like levels are missing, and such a donor or acceptor shows as charged across the gap. Nor is one in which the host breaks down at an extreme charge, by joining its anions with more holes than the parts bring or by further atoms leaving their sites, though most that have a milder charge's shape do count, as do most pairs with v_O at +2. Such states weren't searched in full. A state's energy is its cell's less the perfect cell's, with its electrons exchanged at the valence band's top and no reservoir for its atoms. Its nearest atoms are in Å from its middle. An atom's moment is the spin in its share of the cell, which can be a neighbour's dangling bond's. A small v is a vacancy.", "notes_with_values_in_HSE06_unless_they_name_another_method": ["Some of these results are doubtful; see the notes after them."], "band_gap_eV": {"HSE06": 0.61, "r2SCAN": 0.37}, "binding_energies": {"at_fixed_charge": [{"reaction": "K_Sn(-1) + v_Sn(-2) → K_Sn–v_Sn(-3)", "binding_eV": {"HSE06": -0.12, "r2SCAN": -0.14, "r2SCAN_in_the_large_cell": -0.05}}], "by_fermi_level_in_HSE06": [{"fermi_level": "the valence band's top", "reaction": "K_Sn(-1) + v_Sn(-2) → K_Sn–v_Sn(-3)", "binding_eV": {"HSE06": -0.12}}, {"fermi_level": "mid-gap", "reaction": "K_Sn(-1) + v_Sn(-2) → K_Sn–v_Sn(-3)", "binding_eV": {"HSE06": -0.12}}, {"fermi_level": "the conduction band's bottom", "reaction": "K_Sn(-1) + v_Sn(-2) → K_Sn–v_Sn(-3)", "binding_eV": {"HSE06": -0.12}}], "between_neutral_defects_in_HSE06": {"binding_eV": {"HSE06": -0.12}, "with_their_carriers_in_the_crystal": ["K_Sn–v_Sn(-3)", "K_Sn(-1)", "v_Sn(-2)"]}, "further_apart_in_r2SCAN": {"charge": -3, "about": "Some pairings beyond nearest neighbours, on the nearest pair's kinds of site, each relaxed once at its spin, with no search. A negative energy means that it's bound more strongly.", "pairings": [{"sites_apart_Å": 4.94, "energy_above_the_nearest_pair_eV": {"r2SCAN": 0.14}}, {"sites_apart_Å": 4.94, "energy_above_the_nearest_pair_eV": {"r2SCAN": 0.15}}]}}, "stable_charges_in_HSE06": [-3], "charge_transition_levels": [], "levels_at_or_just_beyond_an_edge_in_HSE06": [{"transition": "(-1/-3)", "above_valence_band_eV": {"HSE06": -0.05, "r2SCAN": -0.26, "r2SCAN_in_the_large_cell": -0.32}, "below_conduction_band_in_HSE06_eV": 0.66}], "parts_alone": {"K_Sn": {"stable_charges_in_HSE06": [-1], "charge_transition_levels": []}, "v_Sn": {"stable_charges_in_HSE06": [-2], "charge_transition_levels": []}}, "states": [{"method": "HSE06", "charge": -1, "stable_for_fermi_levels_eV": null, "net_spin_μB": 0, "structure": "One K lies 0.45 Å from a 4-fold site of Sn, with 3 O at 2.57 to 2.69 Å. One O lies between the sites, with 2 Sn at 1.93 to 2.20 Å. A 4-fold site of Sn is empty, 3.48 Å from the K. A 4-fold site of O is empty, 2.12 Å from the K and 5.05 Å from the O. The two empty sites are 2.22 Å apart. Those two atoms are 5.04 Å apart.", "energy_eV": {"HSE06": 10519.154}, "of_which_Kumagai_Oba_correction_eV": 0.324}, {"method": "HSE06", "charge": -3, "stable_for_fermi_levels_eV": [0.0, 0.61], "net_spin_μB": 0, "structure": "One K lies 0.42 Å from a 4-fold site of Sn, with 4 O at 2.62 to 2.67 Å. A 4-fold site of Sn is empty, 3.44 Å from the K.", "energy_eV": {"HSE06": 10519.052}, "of_which_Kumagai_Oba_correction_eV": 1.518, "nearest_atoms": ["K -0.92 0.92 -1.12", "O 0.92 -2.99 2.40", "O -1.19 -0.87 2.37", "O 0.94 1.16 2.43", "O 3.05 -0.94 2.37", "O -0.97 -1.08 -2.81", "O 1.12 0.94 -2.78", "O -0.96 3.01 -2.76", "O -3.06 1.00 -2.72"]}], "search": {"charges_tried": [-5, -4, -3, -2, -1, 0], "r2SCAN_relaxations_in_the_small_cell": 303, "r2SCAN_relaxations_in_the_main_cell": 17, "HSE06_relaxations": 3}, "host_crystal": {"lattice": "relaxed in r²SCAN", "primitive_cell_Å": ["3.8076 0.0000 0.0000", "0.0000 3.8076 0.0000", "0.0000 0.0000 4.9395"], "atoms_Å": ["Sn 0.9519 0.9519 1.1471", "Sn 2.8557 2.8557 3.7924", "O 2.8557 0.9519 0.0000", "O 0.9519 2.8557 0.0000"], "static_permittivity_in_r2SCAN_xx_yy_zz": [20.8, 20.8, 11.6], "supercells": {"small": {"atoms": 72, "nearest_image_Å": 11.3}, "main": {"atoms": 120, "nearest_image_Å": 13, "matrix": [[-1, -2, 2], [2, 1, 2], [-2, 3, 0]], "k_point": [0.23, -0.23, -0.25]}, "large": {"atoms": 240, "nearest_image_Å": 17}}}, "notes_on_the_results": {"notes_with_values_in_HSE06_unless_they_name_another_method": ["K_Sn–v_Sn(-1) has more of the host's atoms off their sites than at -3, so its further carriers may be held by the rearranged host as much as by the defect."]}, "run_times": ["search of many r²SCAN relaxations, four at a time, in the small cell, 9 runs (71 to 72 atoms): 796 to 1,802 s each on 16 vCPUs (AMD EPYC).", "r²SCAN relaxation, in the main cell, 20 runs: 53 to 243 s each on 8 vCPUs (AMD EPYC).", "HSE06 band edges, in the primitive cell (4 atoms): 7 s on 32 vCPUs (AMD EPYC).", "r²SCAN band edges, in the primitive cell, 2 runs (4 atoms): 6 to 8 s each on 32 vCPUs (AMD EPYC).", "HSE06 relaxation, in the main cell, 4 runs: 6 to 7 s each on one H100.", "r²SCAN relaxation, in the large cell, 3 runs: 5 to 7 s each on one H100."]}